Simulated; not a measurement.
{"material": "amorphous SiO₂/largely crystalline HfO₂ with an oxide layer of 50% Be and 50% Y", "family": "dipole layers between amorphous silica and largely crystalline hafnia", "design": {"dopant": "Be", "codopant": "Y", "share": 50}, "added_cations_1e14_per_cm2": {"Be": 3.63, "Y": 3.63}, "method": "Learned potentials made this structure. NEP89 quenched the two films, and PET-MAD relaxed them, and then, with every mass set to 25 u, melted the middle of the stack at 5000 K, held it at 3200 K for 4.5 ps, cooled it to 1400 K in 9 ps and then to 100 K, and relaxed it. r²SCAN at 500 eV (PAW, Γ point, dipole correction) then relaxed it for up to 12 steps, towards 0.12 eV/Å. Atoms tagged 0 stayed where the potentials put them, and those tagged 2 moved as one body. The undoped stacks' and crystalline oxides' values were calculated beforehand in the DFT code, with the same PAW files. A threshold shift is the vacuum step of a blank, which is the same stack with a layer of HfO₂, less this stack's.", "check_against_measurements": "This method missed its check: for six elements, differences between mean shifts were 0.32 V off, where 0.25 was allowed and predicting no change gives 0.44. That supports a large change's direction, and not its size. The other quantities are unchecked. No measured shift was compared for Be. Measured with Y alone, in other stacks: −0.14 V for 0.1 nm of its oxide, and −0.22 V for 0.7 nm (Zheng et al., IEEE Transactions on Electron Devices, 2022).", "limits": "There is no silicon channel, gate metal or fixed charge, and the layer was put at the interface by hand. The potentials have no explicit long-range electrostatics. PET-MAD's energies favour large dipoles more than r²SCAN's do, so it probably exaggerates differences between layers. The slab's free faces can set its gap. The melt's height is fixed by an assumed volume for each oxide, which the added thickness mostly repeats.", "note": "This is one small glass. Its step scatters from glass to glass by 0.6 to 1.2 V, depending on the layer, so only the mean of many is a prediction. A state's shares are as the DFT code divides it among the atoms, and another division would give other shares.", "zero_of_the_shifts": "The blank only adds HfO₂ to HfO₂, which should shift nothing, yet its vacuum step lies 0.26 ± 0.05 V from that of the stack with no layer, for an unknown cause. So the zero of these shifts is unsure by about that much, and those from the blank were mostly more negative than the measured ones. This layer's mean shift is negative from the blank and positive from the stack with no layer, so the calculation doesn't show which way it moves a threshold.", "threshold_shift_of_all_cells_V": {"mean": -0.148, "standard_error": 0.07, "cells": 128, "mean_from_the_stack_with_no_layer": 0.117}, "r2SCAN": {"vacuum_step_hafnia_less_silica_eV": -0.845, "slab_gap_eV": 4.565, "highest_filled_state_shares": {"Si": 0.0, "O": 0.95, "Hf": 0.05, "Y": 0.0, "Be": 0.0}, "lowest_empty_state_shares": {"Si": 0.0, "O": 0.42, "Hf": 0.57, "Y": 0.0, "Be": 0.0}, "threshold_shift_V": -0.849, "largest_force_left_eV_per_angstrom": 0.108, "dopants": {"Be": {"effective_coordination_number": 3.34, "oxygen_bond_angstrom": 1.596, "share_of_its_oxygens_on_Si": 0.54, "share_of_its_oxygens_on_Hf": 0.54}, "Y": {"effective_coordination_number": 6.0, "oxygen_bond_angstrom": 2.328, "share_of_its_oxygens_on_Si": 0.5, "share_of_its_oxygens_on_Hf": 0.55}}, "Si_O_Si_bridges": 40, "oxygens_on_one_Si": 16, "O_O_bonds": 0}, "structure_from_the_learned_potentials": {"cell_angstrom": [10.5, 10.5, 28.0], "elements": "Si O O O O O Si O O O O O Si Si O Si O O O Si O O O Si O Si Si Si O O Si Si O Si Si Si O O O Si Si O Si O O Si O O O O O Si O Si O O O O Si O Si O Si O O O O O O O O O O O O O O O Hf Hf O O O O O Hf Hf Hf Hf O O O O O O O Hf O Hf Hf O Hf O Hf Hf O O O O O Hf O O O O O O Hf O O O Hf O O Hf Hf O Hf O O Hf O Hf Hf O Hf O O O O O O Hf Hf O Y Be O O O O Be O Y Y O Be O Be O Y O", "tags": "110111110011111110000100100001110110001000001000001010101010001011100111111222121221212111212211212222212221112112122112121111122212212211122211111111111111111111", "positions_angstrom": [[0.151, 2.018, 11.556], [1.974, 5.327, 15.458], [5.498, 1.942, 7.631], [5.13, 8.078, 11.889], [9.464, 2.506, 12.543], [3.398, 7.582, 10.117], [2.339, 6.635, 9.283], [4.05, 4.806, 13.539], [8.62, 5.064, 6.531], [3.021, 6.167, 7.837], [4.917, 3.646, 11.464], [8.327, 4.354, 14.333], [5.084, 7.563, 10.356], [9.182, 3.001, 14.112], [1.144, 5.413, 12.85], [0.942, 9.719, 12.724], [5.362, 6.002, 10.205], [2.45, 4.68, 5.628], [6.457, 4.384, 7.86], [3.416, 8.642, 6.092], [3.221, 0.674, 7.271], [8.15, 5.618, 9.177], [1.993, 8.897, 6.888], [6.089, 3.212, 6.808], [7.608, 9.983, 13.092], [8.752, 9.887, 7.153], [2.376, 6.126, 6.322], [6.188, 8.374, 7.643], [5.011, 3.895, 5.805], [4.404, 1.85, 9.743], [0.809, 4.738, 11.389], [5.733, 2.421, 10.605], [9.232, 0.253, 5.854], [8.138, 4.621, 10.479], [0.681, 5.142, 14.476], [0.744, 7.982, 7.414], [3.233, 3.182, 7.623], [9.786, 8.64, 7.325], [1.046, 7.545, 8.935], [7.53, 5.58, 7.647], [8.826, 3.444, 6.432], [0.48, 1.343, 7.471], [0.002, 1.269, 5.911], [3.533, 9.895, 5.062], [1.808, 5.502, 10.33], [3.462, 3.5, 6.024], [7.404, 2.807, 5.961], [4.726, 8.61, 7.025], [8.807, 0.345, 8.472], [3.287, 2.171, 5.117], [5.378, 10.304, 14.555], [3.953, 1.818, 8.172], [0.751, 0.586, 11.894], [2.821, 0.724, 5.664], [2.203, 9.254, 15.696], [9.991, 2.781, 5.504], [8.296, 1.713, 14.602], [9.069, 2.975, 7.974], [4.808, 5.777, 14.672], [6.768, 6.92, 7.225], [9.789, 1.638, 8.531], [0.836, 6.633, 6.484], [4.662, 3.352, 13.134], [7.237, 9.408, 6.979], [6.194, 1.294, 11.613], [10.132, 1.909, 10.041], [1.285, 3.19, 11.512], [3.229, 7.18, 5.411], [1.272, 0.677, 5.15], [7.252, 5.111, 11.795], [0.148, 3.578, 14.62], [5.928, 8.434, 9.259], [0.583, 2.182, 18.194], [8.892, 5.399, 19.353], [8.808, 1.797, 19.271], [10.109, 5.392, 22.889], [2.052, 5.398, 22.928], [7.62, 3.65, 21.12], [2.455, 1.715, 17.643], [0.904, 0.142, 22.509], [6.148, 2.248, 18.701], [10.146, 3.642, 20.932], [2.053, 8.892, 22.928], [3.648, 5.491, 19.282], [4.853, 5.404, 22.87], [10.162, 0.251, 18.733], [3.484, 8.897, 21.394], [2.495, 5.503, 17.368], [7.793, 8.952, 17.37], [3.861, 8.907, 19.283], [4.855, 1.903, 22.872], [0.69, 5.11, 18.251], [10.146, 7.144, 20.932], [4.894, 7.149, 20.912], [1.594, 10.39, 18.445], [8.26, 3.429, 17.397], [8.737, 5.4, 21.416], [4.034, 0.136, 17.178], [8.736, 1.9, 21.416], [0.904, 7.145, 22.511], [7.622, 7.152, 21.121], [6.144, 0.152, 22.504], [4.853, 8.901, 22.868], [2.717, 8.922, 17.591], [0.905, 3.644, 22.511], [2.366, 0.144, 21.11], [4.893, 3.647, 20.916], [3.72, 7.159, 17.32], [8.174, 8.853, 15.24], [2.334, 1.614, 15.704], [6.146, 3.651, 22.503], [3.238, 3.617, 17.561], [6.353, 8.911, 18.935], [7.293, 5.402, 22.933], [3.744, 1.807, 19.294], [2.368, 3.647, 21.114], [10.109, 8.9, 22.888], [6.59, 1.13, 13.571], [4.99, 5.071, 16.087], [2.055, 1.893, 22.928], [0.994, 8.304, 11.988], [6.146, 7.152, 22.501], [6.403, 5.991, 14.184], [6.389, 7.493, 16.861], [5.241, 7.175, 18.67], [3.37, 0.241, 14.823], [8.954, 7.116, 17.218], [3.485, 1.896, 21.396], [7.296, 1.903, 22.938], [7.618, 0.153, 21.122], [4.862, 3.782, 18.841], [7.293, 8.903, 22.934], [3.484, 5.399, 21.396], [5.374, 0.258, 18.772], [2.365, 7.147, 21.109], [8.736, 8.902, 21.415], [9.148, 8.871, 19.249], [7.107, 3.279, 10.142], [6.213, 3.317, 13.614], [4.892, 0.15, 20.915], [10.113, 1.894, 22.885], [10.144, 0.14, 20.929], [10.099, 6.933, 18.804], [9.743, 3.641, 18.698], [1.165, 7.578, 17.676], [6.311, 8.341, 13.986], [8.752, 9.801, 14.1], [6.15, 5.313, 18.512], [10.21, 6.36, 14.803], [2.54, 9.795, 13.217], [9.686, 9.94, 17.032], [7.134, 4.708, 13.453], [4.2, 7.256, 14.382], [7.3, 5.424, 16.494], [10.486, 8.282, 15.687], [4.118, 1.917, 13.541], [5.796, 4.992, 11.169], [7.149, 0.404, 17.592], [7.562, 1.984, 18.046], [10.312, 9.709, 13.912], [2.928, 7.578, 12.551], [9.726, 4.691, 10.925]]}, "structure_after_r2SCAN": {"cell_angstrom": [10.5, 10.5, 28.0], "elements": "Si O O O O O Si O O O O O Si Si O Si O O O Si O O O Si O Si Si Si O O Si Si O Si Si Si O O O Si Si O Si O O Si O O O O O Si O Si O O O O Si O Si O Si O O O O O O O O O O O O O O O Hf Hf O O O O O Hf Hf Hf Hf O O O O O O O Hf O Hf Hf O Hf O Hf Hf O O O O O Hf O O O O O O Hf O O O Hf O O Hf Hf O Hf O O Hf O Hf Hf O Hf O O O O O O Hf Hf O Y Be O O O O Be O Y Y O Be O Be O Y O", "tags": "110111110011111110000100100001110110001000001000001010101010001011100111111222121221212111212211212222212221112112122112121111122212212211122211111111111111111111", "positions_angstrom": [[0.251, 1.983, 11.508], [2.118, 5.29, 15.338], [5.498, 1.942, 7.631], [5.193, 8.044, 11.866], [9.596, 2.45, 12.531], [3.437, 7.571, 10.102], [2.359, 6.646, 9.276], [4.17, 4.786, 13.47], [8.62, 5.064, 6.531], [3.021, 6.167, 7.837], [4.989, 3.624, 11.401], [8.443, 4.33, 14.234], [5.119, 7.547, 10.334], [9.285, 2.962, 14.086], [1.21, 5.351, 12.793], [1.071, 9.69, 12.613], [5.402, 5.99, 10.167], [2.45, 4.68, 5.628], [6.457, 4.384, 7.86], [3.416, 8.642, 6.092], [3.221, 0.674, 7.271], [8.189, 5.614, 9.151], [1.993, 8.897, 6.888], [6.089, 3.212, 6.808], [7.71, 9.965, 12.974], [8.752, 9.887, 7.153], [2.376, 6.126, 6.322], [6.188, 8.374, 7.643], [5.011, 3.895, 5.805], [4.419, 1.826, 9.734], [0.871, 4.697, 11.334], [5.79, 2.391, 10.549], [9.232, 0.253, 5.854], [8.201, 4.593, 10.43], [0.788, 5.091, 14.418], [0.744, 7.982, 7.414], [3.233, 3.182, 7.623], [9.786, 8.64, 7.325], [1.064, 7.556, 8.936], [7.53, 5.58, 7.647], [8.826, 3.444, 6.432], [0.48, 1.343, 7.471], [0.002, 1.269, 5.911], [3.533, 9.895, 5.062], [1.854, 5.482, 10.288], [3.462, 3.5, 6.024], [7.404, 2.807, 5.961], [4.726, 8.61, 7.025], [8.807, 0.345, 8.472], [3.287, 2.171, 5.117], [5.498, 10.27, 14.453], [3.953, 1.818, 8.172], [0.877, 0.541, 11.754], [2.821, 0.724, 5.664], [2.295, 9.204, 15.543], [9.991, 2.781, 5.504], [8.386, 1.684, 14.56], [9.069, 2.975, 7.974], [4.934, 5.74, 14.613], [6.768, 6.92, 7.225], [9.789, 1.638, 8.531], [0.836, 6.633, 6.484], [4.769, 3.329, 13.068], [7.237, 9.408, 6.979], [6.266, 1.257, 11.535], [10.151, 1.916, 10.024], [1.378, 3.155, 11.43], [3.229, 7.18, 5.411], [1.272, 0.677, 5.15], [7.318, 5.094, 11.732], [0.25, 3.534, 14.609], [5.948, 8.44, 9.252], [0.704, 2.157, 18.008], [9.026, 5.378, 19.174], [8.929, 1.784, 19.09], [10.271, 5.375, 22.711], [2.214, 5.381, 22.751], [7.782, 3.633, 20.943], [2.575, 1.701, 17.495], [1.066, 0.126, 22.331], [6.285, 2.247, 18.499], [10.308, 3.625, 20.754], [2.215, 8.875, 22.751], [3.797, 5.481, 19.109], [5.016, 5.387, 22.692], [10.305, 0.244, 18.57], [3.646, 8.88, 21.216], [2.62, 5.49, 17.249], [7.922, 8.951, 17.224], [4.009, 8.912, 19.105], [5.017, 1.886, 22.694], [0.813, 5.093, 18.098], [10.308, 7.127, 20.755], [5.057, 7.132, 20.734], [1.727, 10.373, 18.297], [8.405, 3.412, 17.215], [8.899, 5.383, 21.239], [4.152, 0.11, 16.985], [8.899, 1.883, 21.238], [1.066, 7.128, 22.333], [7.784, 7.135, 20.943], [6.307, 0.135, 22.326], [5.016, 8.884, 22.69], [2.835, 8.897, 17.433], [1.068, 3.627, 22.333], [2.528, 0.127, 20.933], [5.056, 3.63, 20.738], [3.847, 7.148, 17.169], [8.313, 8.815, 15.094], [2.42, 1.579, 15.562], [6.309, 3.634, 22.326], [3.342, 3.596, 17.428], [6.491, 8.905, 18.78], [7.456, 5.385, 22.755], [3.903, 1.774, 19.115], [2.531, 3.63, 20.936], [10.271, 8.883, 22.71], [6.707, 1.097, 13.49], [5.134, 5.006, 16.01], [2.218, 1.876, 22.75], [1.12, 8.247, 11.932], [6.309, 7.135, 22.323], [6.517, 5.961, 14.101], [6.504, 7.498, 16.692], [5.377, 7.171, 18.505], [3.49, 0.218, 14.721], [9.07, 7.112, 17.071], [3.648, 1.88, 21.219], [7.459, 1.886, 22.761], [7.78, 0.136, 20.944], [5.018, 3.778, 18.648], [7.456, 8.886, 22.756], [3.647, 5.382, 21.218], [5.501, 0.247, 18.595], [2.528, 7.13, 20.931], [8.898, 8.886, 21.237], [9.283, 8.857, 19.084], [7.164, 3.258, 10.087], [6.329, 3.29, 13.521], [5.055, 0.133, 20.737], [10.276, 1.877, 22.707], [10.307, 0.123, 20.752], [10.223, 6.917, 18.641], [9.878, 3.624, 18.526], [1.297, 7.552, 17.532], [6.419, 8.314, 13.916], [8.867, 9.758, 13.958], [6.304, 5.323, 18.379], [10.313, 6.299, 14.758], [2.664, 9.78, 13.101], [9.822, 9.921, 16.882], [7.239, 4.682, 13.368], [4.318, 7.22, 14.349], [7.478, 5.432, 16.368], [10.605, 8.267, 15.548], [4.225, 1.895, 13.47], [5.857, 4.97, 11.114], [7.274, 0.396, 17.413], [7.704, 1.974, 17.868], [10.424, 9.703, 13.779], [3.029, 7.517, 12.55], [9.79, 4.643, 10.868]]}, "run_times": ["melt and quench of 2 cells with the learned potential PET-MAD, 64 runs (162 atoms): 2,547 to 5,842 s each on 4 vCPUs (AMD EPYC, Intel Xeon).", "r²SCAN relaxation, 128 runs (162 atoms): 96 to 943 s each on 16 vCPUs (AMD EPYC, Intel Xeon).", "HSE06 single point, 4 runs (162 atoms): 410 to 901 s each on 16 vCPUs (AMD EPYC, Intel Xeon)."]}